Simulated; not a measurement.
{"formula": "MgCuAg2", "space_group": "I-4m2", "property": "orbital make-up of the electronic states", "method": {"name": "r²SCAN, with Löwdin's projections of the states", "program": "our DFT code", "known_error": "In our tests on 61 crystals, our DFT code and VASP agreed within 0.05 eV on a centre and 1 point on a share nine times in ten, but another choice of orbitals often changes a share by 10 to 60% of itself, and typically moves a centre by 0.1 eV, or by 0.3 for an early metal's d and 0.7 for a metal's p."}, "notes": ["Our DFT code projects the states on free atoms' orbitals, made orthogonal by Löwdin's method, and our own script averages over energy, so counts and shares are approximate.", "A shell's centre is the mean energy of the middle 80% of its filled states, over all its element's atoms, and its marks are the means around their 10% and 90% points. Its count includes its share of the bonds, so a formally empty shell has one too.", "Energies are from the Fermi level, and states are counted down to −12 eV. A shell may have gaps between its marks, so its centre is a mean and needn't be a level. Weight in a distant band can pull a mark far out, and the centre too.", "Densities of states are of both spins, and are converged to about 5%, except beside narrow peaks and in dips. Those at the Fermi level are averaged over about 0.1 eV, so beside a steep edge they take in its tail."], "caution": "Some of these results are doubtful; see the notes after them.", "values": {"filled_shells": {"Cu 3d": {"electrons_per_atom": 9.8, "centre_eV": -2.69, "lower_mark_eV": -3.7, "upper_mark_eV": -2.3}, "Ag 4d": {"electrons_per_atom": 9.9, "centre_eV": -5.27, "lower_mark_eV": -6.3, "upper_mark_eV": -3.9}}, "states_at_the_fermi_level_per_eV_per_atom": 0.28, "mean_states_per_eV_per_atom_in_ranges_from_the_fermi_level": {"−1.5 to 0 eV": 0.29, "−0.3 to 0 eV": 0.29, "0 to 0.3 eV": 0.28, "0 to 1.5 eV": 0.26}, "shares_at_the_fermi_level_percent": {"Cu 3d": 7, "Ag 4d": 6, "the rest": 87}, "states_at_the_fermi_level_per_eV_per_atom_of_its_element": {"Cu 3d": 0.076, "Ag 4d": 0.036}}, "structure": {"cell": {"a": 3.962, "c": 8.14}, "sites": [["Mg", "2a", 0, 0, 0], ["Cu", "2c", 0, 0.5, 0.25], ["Ag", "2b", 0, 0, 0.5], ["Ag", "2d", 0, 0.5, 0.75]], "relaxed_in": "r²SCAN", "starting_structure": "a calculated one from the Alexandria database"}, "ground_state": {"method": "r²SCAN", "program": "our DFT code", "energy_above_hull_meV_per_atom": 68, "magnetic_order": "none"}, "notes_on_the_results": {"notes": ["Within 1.5 eV of the Fermi level the density of states, per eV and atom and averaged over about 0.1 eV, is highest (0.31) at −0.65 eV. Within 1.5 eV of the Fermi level it is lowest (0.18) at the upper end of that range.", "The rest of the states lies in shells that aren't named, such as most elements' outer s, or in no orbital, as between the atoms. At the Fermi level it is so large that the named shells are a poor description. Most metals' empty p shells aren't projected on, so their neighbours' counts and shares take in part of that weight."]}, "run_times": {"this_property": ["Our DFT code, r²SCAN single point with density of states (4 atoms, 10×10×10 k-mesh, 18×18×18 k-mesh for the density of states): 67 s on 4 vCPUs (Intel Xeon)."]}}